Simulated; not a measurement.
{"material": "GaN with La on 33.3% of the cation sites, as a (0001) film at -1% biaxial strain", "wanted": "its permittivity, stiffness and piezoelectric constants", "series": ["GaN with 16 X on cation sites, in a cell of 48 formula units, as a film at -1% strain: the element X changes", "GaN with n La on cation sites, in a cell of 48 formula units, as a film at -1% strain: the number n changes", "GaN with 16 La on cation sites, in a cell of 48 formula units, as a film: the strain changes"], "method": "Plane-wave PAW DFT in our DFT code, at 0 K, in a neutral periodic cell of 48 formula units, Ga32La16N48, with a smooth cutoff centred at 570 eV (510 in HSE06). Structures were searched with the learned potential PET-MAD, and relaxed on the forces of r²SCAN+rVV10. The cations are in one fixed quasi-random arrangement. The film is a bulk cell with no surfaces, whose plane is held at this strain from the same composition's stress-free wurtzite phase (positive is tensile). Its height is free. Values in r²SCAN, PBEsol and LDA are each relaxed again in that functional, on its own lattice. Gaps are between the last filled and the first empty level on four k-points that include Γ, after a search for lower electronic states, and HSE06's are on the r²SCAN+rVV10 structures. Optical permittivities and Born charges are by perturbation theory, on k-points that our DFT code refines. The ions' harmonic response, the stiffness and the Berry phases are by finite differences on a shifted 2×2×2 k-mesh.", "definitions": "Permittivities are relative and at fixed strain, stiffnesses are at fixed field, and piezoelectric constants are the proper ones. All are those of one domain, with no part from moving walls, hopping defects or a change of phase. Axis 3 is c, from a cation to the anion that it bonds along c, and the tensors are averaged about it. d33f = e33/C33 and e31f = e31 − e33·C13/C33 are a clamped film's, kt² = e33²/(e33² + ε₀·ε33·C33), and the sound speed is the longitudinal one at open circuit. Stiffnesses are the slopes of the stress in the strained state, and C13 is that of σ3. The effective polar frequency is that at which one vibration with all the Born charges' strength would give the ions' part of the permittivity. The shifts are means along axis 3, for a field or a strain along it, and linearity is tested only there. Coordinations are Hoppe's effective ones.", "known_errors": ["Mean errors of r²SCAN+rVV10 against measurements at room temperature, with marks that were set beforehand: undoped wurtzites' stiffness, 5% on 15 values (mark 10%); undoped wurtzites' piezoelectric constants, 17% on 6 values (mark 20%); undoped wurtzites' static permittivity, 8% on 5 values (mark 15%); d33 in wurtzite alloys other than AlScN, 57% on 4 values (mark 30%), which misses; their gain in d33, 37% on 6 changes with doping (mark 50%); wurtzites' optical permittivity, 12% on 11 values (mark 10%) and 37% on 5 changes with doping (mark 50%), which misses.", "For GaN alone, the sizes were off by these amounts: static permittivity +0 to +1% (2 values); stiffness −2 to +5% (5 values); optical permittivity +1% (1 value).", "Most alloys' measured values are films' or resonators', and laboratories differ by up to about half, so that error may not all be the method's. Strained films, GaN's piezoelectric constants and hosts other than AlN, GaN and ZnO weren't checked against measurements.", "Against denser k-meshes, in three alloys, the semilocal permittivities, stiffnesses and e33 moved by 0.2% at most, and the shears' e by under 2%.", "In 8 polar cells VASP, along our DFT code's patterns of shifts, differed on average by 12.6% in the ions' part of ε33, 1.2% in e33 and 0.3% in C33.", "In 12 nitride alloys, the standard deviation between two or three quasi-random arrangements was 0 to 8% in e33, 1 to 12% in d33f and 0 to 5% in ε33."], "phases": {"wurtzite": {"static_permittivity_33": {"r²SCAN+rVV10": 19.35, "r²SCAN": 19.41, "PBEsol": 20.67, "LDA": 20.32}, "static_permittivity_11": {"r²SCAN+rVV10": 17.59, "r²SCAN": 17.49, "PBEsol": 18.72, "LDA": 18.23}, "optical_permittivity_33": {"r²SCAN+rVV10": 6.92, "r²SCAN": 6.86, "PBEsol": 7.64, "LDA": 7.56}, "optical_permittivity_11": {"r²SCAN+rVV10": 6.87, "r²SCAN": 6.81, "PBEsol": 7.6, "LDA": 7.53}, "e33_C_per_m2": {"r²SCAN+rVV10": 0.67, "r²SCAN": 0.62, "PBEsol": 0.68, "LDA": 0.68}, "e31_C_per_m2": {"r²SCAN+rVV10": -1.03, "r²SCAN": -0.98, "PBEsol": -1.14, "LDA": -1.15}, "e15_C_per_m2": {"r²SCAN+rVV10": -0.78, "r²SCAN": -0.75, "PBEsol": -0.78, "LDA": -0.77}, "d33f_pm_per_V": {"r²SCAN+rVV10": 3.01, "r²SCAN": 2.88, "PBEsol": 3.2, "LDA": 2.95}, "e31f_C_per_m2": {"r²SCAN+rVV10": -1.33, "r²SCAN": -1.26, "PBEsol": -1.44, "LDA": -1.45}, "thickness_coupling_kt2_percent": {"r²SCAN+rVV10": 1.2, "r²SCAN": 1.0, "PBEsol": 1.2, "LDA": 1.1}, "C33_GPa": {"r²SCAN+rVV10": 222, "r²SCAN": 216, "PBEsol": 213, "LDA": 230}, "C11_GPa": {"r²SCAN+rVV10": 181, "r²SCAN": 179, "PBEsol": 167, "LDA": 184}, "C12_GPa": {"r²SCAN+rVV10": 107, "r²SCAN": 104, "PBEsol": 96, "LDA": 105}, "C13_GPa": {"r²SCAN+rVV10": 101, "r²SCAN": 99, "PBEsol": 95, "LDA": 102}, "C44_GPa": {"r²SCAN+rVV10": 34, "r²SCAN": 34, "PBEsol": 33, "LDA": 36}, "sound_speed_along_c_km_per_s": {"r²SCAN+rVV10": 5.94, "r²SCAN": 5.88, "PBEsol": 5.8, "LDA": 5.94}, "gap_eV": {"r²SCAN+rVV10": 1.53, "r²SCAN": 1.54, "PBEsol": 1.14, "LDA": 1.23, "HSE06": 2.31}, "lattice_constants_A": {"r²SCAN+rVV10": [3.397, 5.572], "r²SCAN": [3.41, 5.583], "PBEsol": [3.397, 5.559], "LDA": [3.361, 5.516]}, "what_explains_them_in_r²SCAN+rVV10": {"c_over_a": 1.64, "mean_u": 0.3759, "least_and_most_buckling_of_a_column_A": [0.31, 0.93], "volume_per_cation_site_A3": 27.84, "density_g_per_cm3": 6.369, "by_element": {"Ga": {"coordination": 3.9, "bond_A": 1.975, "bader_charge_e": 1.59, "born_charge_11_33_e": [2.71, 2.83], "shift_against_N_pm_per_MV_per_cm": 0.44, "shift_against_N_pm_per_percent_of_strain": 0.39}, "La": {"coordination": 4.0, "bond_A": 2.373, "bader_charge_e": 1.82, "born_charge_11_33_e": [3.92, 4.03], "shift_against_N_pm_per_MV_per_cm": 0.81, "shift_against_N_pm_per_percent_of_strain": 1.78}, "N": {"coordination": 3.1, "bond_A": 2.012, "bader_charge_e": -1.67, "born_charge_11_33_e": [-3.11, -3.23]}}, "mean_stress_in_the_plane_GPa": -1.9, "effective_polar_frequency_11_33_per_cm": [365, 351], "ions'_part_of_the_permittivity_33": {"linear": 12.44, "between fields of ±1 MV/cm": 12.45}, "with_the_ions_clamped": {"e33_C_per_m2": -1.05, "C33_GPa": 315}, "ions'_part_of_e33_C_per_m2": {"linear": 1.71, "between strains of ±0.5%": 1.71}}}}, "changes": {"from": "GaN with La on 33.3% of the cation sites, as a (0001) film at 0% biaxial strain", "the wurtzite phase's static permittivity along c": {"r²SCAN+rVV10": -0.37, "r²SCAN": -0.65, "PBEsol": -0.3, "LDA": -0.37, "methods_agree_on_the_sign": "yes"}, "the wurtzite phase's e33, in C/m²": {"r²SCAN+rVV10": -0.38, "r²SCAN": -0.33, "PBEsol": -0.46, "LDA": -0.47, "methods_agree_on_the_sign": "yes"}, "the wurtzite phase's d33 with its plane clamped, in pm/V": {"r²SCAN+rVV10": -1.95, "r²SCAN": -1.69, "PBEsol": -2.5, "LDA": -2.42, "methods_agree_on_the_sign": "yes"}, "the wurtzite phase's thickness coupling kt², in %": {"r²SCAN+rVV10": -1.7, "r²SCAN": -1.4, "PBEsol": -2.2, "LDA": -2.2, "methods_agree_on_the_sign": "yes"}, "the wurtzite phase's C33, in GPa": {"r²SCAN+rVV10": 11, "r²SCAN": 7, "PBEsol": 13, "LDA": 15, "methods_agree_on_the_sign": "yes"}}, "r²SCAN+rVV10_structure_of_the_wurtzite_phase": {"cell_A": [[10.191, 0.0, 0.0], [0.0, 11.768, 0.0], [0.0, 0.0, 11.143]], "fractional_positions": {"Ga": "0.9970 0.0245 0.9847; 0.1676 0.2446 0.9947; 0.9978 0.1528 0.2325; 0.9973 0.0182 0.4984; 0.1427 0.2611 0.4997; 0.9868 0.1711 0.7417; 0.1575 0.4113 0.7520; 0.9980 0.6760 0.2797; 0.1633 0.9333 0.2701; 0.9889 0.5009 0.5225; 0.9861 0.6691 0.7533; 0.1545 0.9164 0.7538; 0.3312 0.1706 0.2605; 0.5057 0.4053 0.2527; 0.5267 0.2513 0.4719; 0.3216 0.4959 0.0155; 0.4899 0.7451 0.9926; 0.5290 0.9204 0.2580; 0.5236 0.7482 0.5051; 0.5101 0.9028 0.7365; 0.8217 0.2458 0.9691; 0.6810 0.1512 0.2598; 0.6911 0.9908 0.4941; 0.8372 0.2489 0.5052; 0.6725 0.1530 0.7188; 0.8313 0.4143 0.7363; 0.6371 0.5047 0.9860; 0.8540 0.9211 0.2606; 0.6887 0.5051 0.5086; 0.8352 0.7525 0.5148; 0.6737 0.6694 0.7358; 0.8442 0.9245 0.7364", "La": "0.1426 0.4000 0.2500; 0.9712 0.4842 0.9875; 0.1119 0.7702 0.0259; 0.1645 0.7682 0.5054; 0.3351 0.9915 0.0190; 0.5132 0.2685 0.0237; 0.3675 0.0189 0.4844; 0.3168 0.1569 0.7395; 0.5296 0.3905 0.7505; 0.3562 0.6736 0.2375; 0.3455 0.4775 0.4951; 0.3435 0.6615 0.7727; 0.6681 0.0105 0.9944; 0.8098 0.3965 0.2654; 0.7897 0.7652 0.9905; 0.6915 0.6663 0.2571", "N": "0.0072 0.9977 0.1779; 0.1668 0.2118 0.1692; 0.9905 0.1761 0.4236; 0.1317 0.4198 0.4557; 0.0011 0.0111 0.6784; 0.1289 0.2603 0.6762; 0.9959 0.1831 0.9237; 0.1778 0.4040 0.9414; 0.9690 0.5322 0.1991; 0.1581 0.7671 0.2496; 0.9761 0.6559 0.4553; 0.1551 0.9596 0.4369; 0.9954 0.5012 0.7076; 0.1432 0.7543 0.7256; 0.9622 0.6633 0.9231; 0.1465 0.9469 0.9240; 0.3500 0.0013 0.2413; 0.5118 0.2346 0.2332; 0.3232 0.2239 0.4286; 0.5593 0.4100 0.4210; 0.3302 0.9583 0.6899; 0.5136 0.2124 0.6410; 0.3306 0.1743 0.9464; 0.4722 0.4410 0.9417; 0.3436 0.4683 0.1958; 0.5362 0.7858 0.1557; 0.3630 0.6755 0.4551; 0.5485 0.8975 0.4291; 0.3207 0.4734 0.7008; 0.5272 0.7519 0.6754; 0.3173 0.6659 0.0002; 0.5081 0.8886 0.9092; 0.6887 0.9976 0.2117; 0.8311 0.2196 0.1552; 0.6874 0.1582 0.4352; 0.8394 0.4125 0.4745; 0.6759 0.9917 0.6750; 0.8284 0.2477 0.6802; 0.6658 0.1781 0.8915; 0.7754 0.4017 0.9110; 0.6395 0.4865 0.1589; 0.8716 0.7711 0.1955; 0.6827 0.6649 0.4632; 0.8532 0.9153 0.4437; 0.6902 0.5143 0.6791; 0.8351 0.7586 0.6937; 0.6223 0.6508 0.9096; 0.8562 0.9407 0.9106"}}, "run_times": ["one phase's search with PET-MAD, and its r²SCAN+rVV10 relaxations in our DFT code (96 atoms): 248 s on 4 vCPUs (AMD EPYC).", "one phase's search with PET-MAD, and its r²SCAN+rVV10 relaxations in our DFT code (96 atoms): 198 s on 8 vCPUs (AMD EPYC).", "one phase's r²SCAN+rVV10 relaxations in our DFT code as a clamped film, with starts and steps from PET-MAD (96 atoms): 260 s on 8 vCPUs (AMD EPYC).", "r²SCAN+rVV10 relaxations and responses to fields and strains, for 1 phase, in our DFT code (96 atoms): 162 s on one H200.", "the phases relaxed again in r²SCAN, in our DFT code, with steps from PET-MAD (96 atoms): 252 s on 8 vCPUs (AMD EPYC).", "r²SCAN relaxations and responses to fields and strains, for 1 phase, in our DFT code (96 atoms): 115 s on one H200.", "the phases relaxed again in PBEsol, in our DFT code, with steps from PET-MAD (96 atoms): 154 s on 8 vCPUs (AMD EPYC).", "PBEsol relaxations and responses to fields and strains, for 1 phase, in our DFT code (96 atoms): 95 s on one H200.", "the phases relaxed again in LDA, in our DFT code, with steps from PET-MAD (96 atoms): 218 s on 8 vCPUs (AMD EPYC).", "LDA relaxations and responses to fields and strains, for 1 phase, in our DFT code (96 atoms): 89 s on one H200.", "HSE06 single points in our DFT code, with a search for lower electronic states (96 atoms): 12 s on one H200."]}